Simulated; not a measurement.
{"step": "CCCHCHCC* → CCHCHCC* + C*", "face": "Rh(100)", "about": "Part of a network of reactions for the thermal atomic layer deposition of Rh on itself. The slab was cut from the crystal at rev-vdW-DF2's lattice (a = 3.811 Å), and is 7.6 Å thick, with its lowest 60% of atoms held. In rev-vdW-DF2 its surface energy is 14% above that of the lowest face that was tried, (111). In rev-vdW-DF2's tests of this slab with Cl, CO and an adatom, a finer k-mesh than the energies' moved an energy of adsorption by up to 0.01 eV (0.6%), a wider cell (where the site was the same) by 0.007 eV (0.4%), and more held layers by 0.02 eV (1.1%), where the percentages are of those energies' mean size.", "method": "Plane-wave PAW DFT in our DFT code. rev-vdW-DF2 made the structures and vibrations, from starts that learned potentials proposed, and r²SCAN+rVV10, optB88-vdW and RPBE are single points on those structures. optB88-vdW is close kin to rev-vdW-DF2, so their agreement shows little, and RPBE has no dispersion, so it binds large fragments too weakly. A star marks what is adsorbed. Each fragment is alone in its cell on a clean face, where a film that grows is crowded and rough. Energies are electronic, with no zero-point energy unless they say so. The slab is Rh80, with its lowest 48 atoms held, in a cell of 1.16 nm² by 25 Å, with a dipole correction. Its k-mesh is 2×2 shifted for structures and 3×3 for energies, which are extrapolated from a Gaussian smearing of 0.2 eV. Each energy had a search for lower electronic states. rev-vdW-DF2's also tested for a magnet, and the other methods have spin only where it found one. Wavenumbers are with the slab held still, so by the reduced mass the stretch of a bond to one of its atoms is too low, by up to about half where that atom is much the lighter. Reactants and products are each at their lowest found, and apart, from runs that aren't among those timed here. Atoms count as bonded within 1.22 times the sum of their covalent radii plus 0.1 Å, and hollows of different stacking aren't told apart.", "search": "The learned potential PET-MAD began 18 scans and 40 guesses with the bonds half made, and refined the lowest, which it also tried at 24 other places. Another learned potential climbed from 32 copies of the lowest tops. DFT tried 2 of the lowest paths, and a lower one may exist. Moves between sites and conformers are taken to be faster than the step. One calculator jumped between all these structures, which is the likely cause of any warning on its trajectory's energy.", "known_errors": ["Against 15 barriers of small molecules on Ru, Rh, Ir and NiAl, derived from measurements (three are those of functionals that match molecular beams, one of them RPBE), the mean absolute error was 0.41 eV (46% of the mean size) in rev-vdW-DF2, 0.50 (55%) in r²SCAN+rVV10, 0.35 (39%) in optB88-vdW and 0.16 (18%) in RPBE. On average rev-vdW-DF2 put the 7 from the gas 0.56 eV (77%) too low, the 5 splittings on the surface 0.29 eV (31%) too low and the 3 recombinations 0.28 eV (22%) too high. In rev-vdW-DF2, 29 differences between them of over 0.2 eV (0.87 on average) were 58% off, and 86% had the right sign. So rev-vdW-DF2 missed our pass mark (0.2 eV and 25%, with differences under 50% off and 85% right in sign). RPBE met it. Trends between faces are barely tested. No measured case had a halogen, a precursor or a large ligand, or was on Mo or a silicide.", "A random 162 steps were searched again on PET-MAD alone, about three times as hard and from another seed. In rev-vdW-DF2 its top was over 0.1 eV lower (about 14% of a typical barrier) in 24, and that much higher in 11. Only 10 of the lower ones were converged saddles that lead to the products, and those were at most 0.5 eV lower.", "As a test of the program alone, VASP made r²SCAN+rVV10 single points on the same structures for 1099 steps of smaller fragments without spin. Its barriers differed from our DFT code's by a mean 0.004 eV (0.6% of their mean size), and by at most 0.03."], "outcome": "The top is a saddle that was converged on DFT's forces, with a negative curvature along its mode. DFT relaxations from its two sides gave the structures before and after it. Those could stop at 0.05 eV/Å, so either may be a shelf and no true minimum.", "top_above_the_reactants_eV": {"rev-vdW-DF2": 1.32, "r²SCAN+rVV10": 1.41, "optB88-vdW": 1.33, "RPBE": 1.23, "range": "0.18 eV, 14% of their mean size (0.09 eV without RPBE)"}, "reaction_energy_eV": {"rev-vdW-DF2": -0.12, "r²SCAN+rVV10": -0.11, "optB88-vdW": -0.09, "RPBE": -0.21, "range": "0.12 eV, 91% of their mean size (0.03 eV without RPBE)", "signs": "agree"}, "rates": {"about": "By transition-state theory, at kT/h over the highest in free energy of the top and the two sides, with no tunnelling, diffusion or count of equivalent paths. Where two fragments meet, a constant is per site, and is to be multiplied by both coverages. The adsorbate's atoms vibrate harmonically on a rigid slab, with imaginary modes and those under 50 cm⁻¹ raised to that, which understates the entropy of what is loosely bound.", "°C": [200, 300, 400], "forward": {"rev-vdW-DF2_zero_point_change_to_the_top_eV": -0.08, "rev-vdW-DF2_prefactor_over_the_top_at_300_°C_per_s": "2.4e+13", "log10_rate_constant_per_s": {"rev-vdW-DF2": [0.1, 2.5, 4.2], "r²SCAN+rVV10": [-0.9, 1.7, 3.5], "optB88-vdW": [0.0, 2.4, 4.1], "RPBE": [1.1, 3.3, 4.9], "range": [2.0, 1.6, 1.4], "range_without_RPBE": [1.0, 0.8, 0.7]}}, "backward": {"rev-vdW-DF2_zero_point_change_to_the_top_eV": -0.01, "rev-vdW-DF2_prefactor_over_the_top_at_300_°C_per_s": "3.3e+12", "log10_rate_constant_per_s": {"rev-vdW-DF2": [-2.8, -0.1, 1.8], "r²SCAN+rVV10": [-3.5, -0.7, 1.3], "optB88-vdW": [-2.6, 0.1, 1.9], "RPBE": [-2.7, -0.1, 1.8], "range": [0.9, 0.8, 0.6], "range_without_RPBE": [0.9, 0.8, 0.6]}}}, "in_rev-vdW-DF2": {"apart": {"CCCHCHCC*": "C to 4 Rh (×2); C to 2 Rh (×2); C to 1 Rh (×2)", "C*": "C to 5 Rh", "CCHCHCC*": "C to 4 Rh (×2); C to 1 Rh"}, "along_the_path": {"before": {"eV_against_the_top_on_the_structures_mesh": -1.14, "parting_C1–C2_Å": 1.39, "bonded": "C to 4 Rh (×2); C to 2 Rh (×2)"}, "top": {"eV_against_the_top_on_the_structures_mesh": 0.0, "parting_C1–C2_Å": 1.92, "bonded": "C to 5 Rh; C to 2 Rh (×2); C to 4 Rh"}, "after": {"eV_against_the_top_on_the_structures_mesh": -0.74, "parting_C1–C2_Å": 2.79, "bonded": "C to 5 Rh; C to 4 Rh; C to 2 Rh (×2)"}}, "at_the_top": {"bonds_to_the_slab_Å": {"C1–Rh(s)": [1.98, 1.98, 2.07, 2.07, 2.33], "C2–Rh(s)": [1.93, 1.93], "C7–Rh(s)": [2.11, 2.11], "C8–Rh(s)": [2.01, 2.01, 2.36, 2.36]}, "own_bonds_Å": {"C1–C2": 1.92, "C2–C3": 1.42, "C3–H4": 1.09, "C3–C5": 1.38, "C5–H6": 1.09, "C5–C7": 1.43, "C7–C8": 1.37}, "bader_charge_e": -1.02, "bader_charges_e": {"C1": -0.47, "C2": -0.21, "C3": 0.01, "H4": 0.08, "C5": 0.05, "H6": 0.07, "C7": -0.25, "C8": -0.3}, "work_function_eV": {"clean": 5.37, "with_it": 4.8}, "d_band_centre_of_the_bonded_atoms_when_clean_eV": -1.76, "largest_move_of_a_slab_atom_Å": 0.19, "wavenumbers_cm-1": "358i 112 162 271 279 334 367 370 388 462 489 502 563 694 700 874 903 1099 1126 1320 1397 1488 3059 3078", "structure_Å": "C1 0.00 0.00 0.49; C2 0.00 1.69 1.40; C3 0.00 2.27 2.70; H4 0.00 1.63 3.59; C5 0.00 3.65 2.81; H6 0.00 4.13 3.79; C7 0.00 4.45 1.63; C8 0.00 5.72 1.10; Rh(s) 0.00 0.04 -1.84; Rh(s) -1.41 -1.34 0.10; Rh(s) -1.45 1.44 0.15; Rh(s) 1.40 -1.34 0.10; Rh(s) 1.45 1.44 0.15; Rh(s) -1.36 4.10 0.06; Rh(s) 1.36 4.10 0.06; Rh(s) -1.36 6.79 0.08; Rh(s) 1.36 6.79 0.08"}}, "run_times": ["a search for a fragment's poses with the learned potential PET-MAD (88 atoms): 670 s on 16 vCPUs (AMD EPYC).", "a search for a step's saddles with the learned potential PET-MAD (88 atoms): 1,437 s on 16 vCPUs (Intel Xeon).", "rev-vdW-DF2 search for a saddle and its ends in our DFT code, with the learned potential PET-MAD choosing the steps (88 atoms): 1,270 s on 16 vCPUs (Intel Xeon).", "rev-vdW-DF2 relaxation of a slab in our DFT code (80 atoms): 67 s on 16 vCPUs (Intel Xeon).", "rev-vdW-DF2 single point on a slab in our DFT code, with a search for lower electronic states, 3 runs (80 to 88 atoms): 36 to 509 s each on 16 vCPUs (AMD EPYC).", "r²SCAN+rVV10 single point on a slab in our DFT code, with a search for lower electronic states, 2 runs (80 to 88 atoms): 157 to 184 s each on 16 vCPUs (AMD EPYC).", "optB88-vdW single point on a slab in our DFT code, with a search for lower electronic states, 2 runs (80 to 88 atoms): 129 to 163 s each on 16 vCPUs (Intel Xeon).", "RPBE single point on a slab in our DFT code, with a search for lower electronic states, 2 runs (80 to 88 atoms): 90 to 153 s each on 16 vCPUs (AMD EPYC, Intel Xeon).", "searches for saddles and their ends with a learned potential, and not DFT (88 atoms): 8 s on one shared H100.", "rev-vdW-DF2 force constants of an adsorbate by finite differences in our DFT code, 2 runs (88 atoms): 542 to 726 s each on 16 vCPUs (AMD EPYC, Intel Xeon)."]}